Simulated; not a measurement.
{"formula": "MgHg2CdTe4", "space_group": "I-42m", "property": "point defect", "of": {"defect": "Mg vacancy"}, "method": {"name": "r²SCAN+rVV10 supercell at one k-point, searched from several starting structures in PBEsol, corrected for its size, and set against HSE06's band edges", "program": "VASP 6.6.1, with our DFT code for the band edges and the permittivity, and pydefect 0.10.1 for the correction", "known_error": "This sort of defect wasn't checked systematically, but donors' levels deeper than 0.1 eV were 0.4 eV from measured ones on average, and anion vacancies' 0.6 eV; formation energies were 0.5 eV off for Schottky and Frenkel pairs, nearly all in halides, and a like calculation of neutral oxygen vacancies was 0.8 eV off."}, "notes": ["Charges from +4 to −2 were calculated, in a supercell of 48 atoms whose images lie 12.2 Å apart. There, at one mean-value k-point, away from Γ, VASP relaxed 23 defect structures with PBEsol, and then, with r²SCAN+rVV10, the best at each charge that the defect held. A relaxation stops, often at its first step in the second functional, once it is predicted to gain under 4 meV more in the first or 8 meV in the second, and that gain is counted. One that runs out of steps may have up to 50 meV left. The size correction (after Kumagai and Oba) uses a static permittivity of 13.0 to 15.5 by axis.", "The remaining notes are on the crystal's structure and ground state.", "The ground state's two gaps alone don't show whether spin–orbit coupling has inverted the bands.", "Without spin–orbit coupling, a narrow gap in r²SCAN+rVV10 of a compound of Sb, Te, Hg or Tl can be too wide as well as too narrow.", "With spin–orbit coupling a gap in r²SCAN+rVV10 is usually too narrow, unless the bands are inverted, so it needn't be nearer the real one than the gap without."], "caution": "Some of these results are doubtful; see the notes after them.", "values": {"host_band_gap_eV": 1.11, "stable_charges": [2, 0, -2], "further_charges_may_be_stable": true, "transition_levels": [{"charges": "+2/0", "above_valence_band_eV": 0.16, "below_conduction_band_eV": 0.96}, {"charges": "0/-2", "above_valence_band_eV": 0.42, "below_conduction_band_eV": 0.69}], "formation_energy_with_fermi_level_at_valence_band_top_eV": {"+4": 1.51, "+3": 1.28, "+2": 1.03, "0": 1.34, "-2": 2.18}, "formation_energy_with_fermi_level_in_mid_gap_eV": 1.06, "growth_for_these_energies": {"favours_the_defect": "most", "chemical_potentials_from_elements_at_0_K_eV": {"Mg": -1.97}, "in_equilibrium_with": ["the phases into which the crystal would decompose, in its place", "solid MgTe from the Materials Project", "solid MgTe₂ from the Materials Project"]}, "opposite_growth": {"chemical_potentials_from_elements_at_0_K_eV": {"Mg": -1.74}, "in_equilibrium_with": ["the phases into which the crystal would decompose, in its place", "elemental Hg", "solid HgTe from the Materials Project", "solid MgTe from the Materials Project"], "adds_to_formation_energy_eV": 0.23}}, "structure": {"cell": {"a": 6.513, "c": 12.954}, "sites": [["Mg", "2a", 0, 0, 0], ["Hg", "4d", 0, 0.5, 0.25], ["Cd", "2b", 0, 0, 0.5], ["Te", "8i", 0.2475, 0.2475, 0.1231]], "relaxed_in": "r²SCAN+rVV10", "starting_structure": "a calculated one from the Alexandria database"}, "ground_state": {"method": "r²SCAN+rVV10", "program": "our DFT code", "energy_above_hull_meV_per_atom": 11, "magnetic_order": "none"}, "notes_on_the_results": {"notes": ["Aligned by the mean electrostatic potential, HSE06's valence-band top lies 0.22 eV below r²SCAN+rVV10's, and its conduction-band bottom 0.18 eV above r²SCAN+rVV10's, whose gap is 0.71 eV with the supercell's settings. These values leave out spin–orbit coupling, which narrows the ground state's gap by 0.24 eV. Unless it is said below, a deep level stays put while those edges move, so its depth changes by that edge's shift.", "The level (+2/0) takes more than one electron at once, and there the charge +1 lies at most 0.16 eV higher (which is what a free hole adds to the charge of 0), so the size of any negative U isn't known. The level (0/−2) takes more than one electron at once (negative U), and there the charge −1 lies 0.31 eV higher by a hydrogen-like estimate.", "At a charge of −2, its 4 nearest Te (at first 2.78 Å away) move about 0.35 Å inwards. At a charge of 0, its 4 nearest Te (at first 2.78 Å away) move by 0.3 to 0.6 Å inwards, and two Te have formed a bond of 2.84 Å. At a charge of +2, one Te atom nearby moves 1.9 Å towards the site, and then has 2 Te at 2.82 Å and 1 Cd at 3.04 Å.", "At a charge of +4 it or the atoms near it can rearrange, but the best such structure that was found misses being stable by 0.48 eV where it comes nearest: one Te atom nearby moves 2.7 Å, into the empty site, and then has 3 Te at 2.81 Å.", "These energies put the crystal 11 meV per atom above its competing phases of other formulas, which is within the functional's error, so it is taken as level with them, which narrows the chemical potentials' range or fixes them.", "At a charge of 0 or above, the vacancy's holes can bond the anions around it in many ways. So further starting structures brought those anions together, or moved one towards the empty site. The most promising new structures, if any, were also relaxed in r²SCAN+rVV10, and count where it finds them clearly lower. A still lower one isn't ruled out. That near the valence-band top, and at so high a charge, (+2/0) may not lie in the gap at all, given the error of the correction for the cell's size.", "With the Fermi level less than 0.02 eV below the conduction-band bottom its energy is below zero, so it would form until it had pushed the Fermi level back.", "At a charge of +3, where it isn't stable, the last carriers may be the band's own, which only so small a cell holds near the defect. The level (+2/0) lies inside r²SCAN's own valence band, and would leave the gap if it moved with that edge to HSE06's. Only the nearest neighbours are listed, so longer bonds may be left out."]}, "run_times": {"this_property": ["Our DFT code, r²SCAN single point, 2 runs (8 atoms): 9 s (32 k-points) and 15 s (147 k-points) on 4 vCPUs (AMD EPYC).", "Our DFT code, r²SCAN single point with band energies, 3 runs (8 atoms, 75 k-points): from 11 s (bands at 3 k-points) to 27 s (bands at 61 k-points) on 4 vCPUs (AMD EPYC), summing to 50 s.", "Our DFT code, HSE06 single point (8 atoms, 75 k-points): 44 s on 16 vCPUs (AMD EPYC).", "Our DFT code, r²SCAN DFPT Γ-point phonons, permittivity and Born charges with their ground state (8 atoms, 147 k-points, further k-points of its own for the field's response): 89 s on 16 vCPUs (AMD EPYC).", "pydefect, finite-size charge corrections, 22 runs: 2 to 4 s each on 4 vCPUs (Intel Xeon), summing to 55 s.", "Its runs, timed or not, include those on the perfect crystal, and any on an element, but not those behind its hull of competing phases."]}}